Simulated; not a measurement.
{"formula": "Li2PaTaO6", "space_group": "P2_1/c", "property": "orbital make-up of the electronic states", "method": {"name": "r²SCAN, with Löwdin's projections of the states", "program": "our DFT code", "known_error": "In our tests on 61 crystals, our DFT code and VASP agreed within 0.05 eV on a centre and 1 point on a share nine times in ten, but another choice of orbitals often changes a share by 10 to 60% of itself, and typically moves a centre by 0.1 eV, or by 0.3 for an early metal's d and 0.7 for a metal's p."}, "notes": ["Our DFT code projects the states on free atoms' orbitals, made orthogonal by Löwdin's method, and our own script averages over energy, so counts and shares are approximate.", "A shell's centre is the mean energy of the middle 80% of its filled states, over all its element's atoms, and its marks are the means around their 10% and 90% points. Its count includes its share of the bonds, so a formally empty shell has one too.", "What a shell has below the lowest energy that is counted, as in the 2s bands of N, O and F, is left out, so its count can be short.", "Energies are from the valence-band top, and states are counted down to −12 eV. A shell may have gaps between its marks, so its centre is a mean and needn't be a level. Weight in a distant band can pull a mark far out, and the centre too.", "In reality the 5f states of Pa are much changed by spin–orbit coupling and by correlation, which are left out, so their figures are only a rough guide.", "The shares of the highest filled and the lowest empty state are means over any states that are degenerate with them. Those within 0.3 eV can differ, since a flatter band nearby can outweigh that state.", "The rest of the states lies in shells that aren't named, such as most elements' outer s, or in no orbital, as between the atoms. Most metals' empty p shells aren't projected on, so their neighbours' counts and shares take in part of that weight.", "The d shell of Pa is wide enough to take in part of the neighbours' states, so its weight in the filled states can be too high.", "These states are calculated without spin–orbit coupling, which would split Ta 5d.", "The remaining notes are on the crystal's structure and ground state.", "Few compounds of Pa have been made, so a missing competing phase is likelier than usual.", "Where empty 5f levels set the gap, that in r²SCAN can be far narrower than a hybrid functional's, and we haven't tested it against measurement.", "With spin–orbit coupling a gap in r²SCAN is usually too narrow, so it needn't be nearer the real one than the gap without."], "structure": {"cell": {"a": 5.323, "b": 5.684, "c": 9.492, "beta": 124.06}, "sites": [["Li", "4e", 0.2436, 0.0276, 0.7462], ["Pa", "2a", 0, 0, 0], ["Ta", "2d", 0.5, 0, 0.5], ["O", "4e", 0.1337, 0.536, 0.7632], ["O", "4e", 0.2549, 0.1756, 0.564], ["O", "4e", 0.401, 0.699, 0.5655]], "relaxed_in": "r²SCAN", "starting_structure": "a calculated one from the Alexandria database"}, "values": {"filled_shells": {"Pa 6d": {"electrons_per_atom": 1.6, "centre_eV": -3.07, "lower_mark_eV": -4.4, "upper_mark_eV": -1.2}, "Pa 5f": {"electrons_per_atom": 1.5, "centre_eV": -1.67, "lower_mark_eV": -3.4, "upper_mark_eV": -0.5}, "Ta 5d": {"electrons_per_atom": 2.3, "centre_eV": -3.44, "lower_mark_eV": -4.3, "upper_mark_eV": -1.8}, "O 2p": {"electrons_per_atom": 4.8, "centre_eV": -1.96, "lower_mark_eV": -4.0, "upper_mark_eV": -0.4}}, "shares_within_0.3_eV_of_the_valence_band_top_percent": {"O 2p": 91, "Pa 5f": 3, "Pa 6d": 1, "Ta 5d": 1, "the rest": 5}, "shares_within_0.3_eV_of_the_conduction_band_bottom_percent": {"Pa 5f": 96, "Ta 5d": 3, "O 2p": 1}, "shares_of_the_highest_filled_state_percent": {"O 2p": 93, "Pa 5f": 2, "Ta 5d": 1, "the rest": 4}, "shares_of_the_lowest_empty_state_percent": {"Pa 5f": 83, "Ta 5d": 15, "O 2p": 1, "the rest": 1}}, "ground_state": {"method": "r²SCAN", "program": "our DFT code", "energy_above_hull_meV_per_atom": 66, "magnetic_order": "none"}, "run_times": {"this_property": ["Our DFT code, r²SCAN single point with density of states (20 atoms, 100 k-points, 770-point k-mesh for the density of states): 66 s on 16 vCPUs (Intel Xeon)."]}}